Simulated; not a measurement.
{"formula": "RbPSe2S", "space_group": "Immm", "property": "effective masses", "method": {"name": "r²SCAN+rVV10 without spin–orbit coupling or phonons, as the bare bands' conductivity masses, averaged over each edge's carriers at 300 K", "program": "The DFT code and BoltzTraP2 26.3.1", "known_error": "In our tests against HSE06 with spin–orbit coupling, r²SCAN's mean masses were 8% off for the electrons of 12 semiconductors and 13% off for the holes of nine, which were mostly too light."}, "notes": ["A carrier's mass is the harmonic mean over directions.", "The distance to the next band is the least at one k-point, among the states within 0.1 eV of the edge.", "Coordinates of k are in the reciprocal axes of the conventional cell.", "The remaining notes are on the crystal's structure and ground state.", "The gap in r²SCAN+rVV10 is typically 20 to 30% too narrow, by our tests."], "structure": {"cell": {"a": 7.191, "b": 8.583, "c": 9.417}, "sites": [["Rb", "4g", 0, 0.2641, 0], ["P", "4i", 0, 0, 0.3427], ["Se", "8m", 0.2539, 0, 0.2263], ["S", "4h", 0, 0.1819, 0.5]], "relaxed_in": "r²SCAN+rVV10", "starting_structure": "a calculated one, made by putting other elements into a structure from the Materials Project or the Crystallography Open Database and relaxing it with the learned potential PET-OMat"}, "values": {"electron_mass_mₑ": 0.8, "electron_masses_by_direction_mₑ": {"along a": 0.53, "along c": 0.63, "along b": 3.5}, "electron_density_of_states_mass_mₑ": 2.1, "effective_density_of_conduction_states_at_300_K_per_cm3": 7.7e+19, "conduction_bottom_at": "zone-boundary point k = (0, 0.5, 0.5)", "distance_to_the_next_conduction_band_eV": 0.28, "hole_mass_mₑ": 0.87, "hole_masses_by_direction_mₑ": {"along a": 0.36, "along c": 1.6, "along b": 11}, "hole_density_of_states_mass_mₑ": 2.9, "effective_density_of_valence_states_at_300_K_per_cm3": 1.2e+20, "valence_top_at": "near k = (0, 0, 0.33)", "distance_to_the_next_valence_band_eV": 0.15}, "ground_state": {"method": "r²SCAN+rVV10", "program": "dft", "energy_above_hull_meV_per_atom": 13, "magnetic_order": "none"}, "run_times": {"this_property": ["r²SCAN+rVV10 single point with band energies, 2 runs (10 atoms, 32 k-points): 9 s (bands at 1 k-point) and 19 s (bands at 38 k-points) on 4 vCPUs (Intel Xeon).", "r²SCAN+rVV10 single point with band energies, 4 runs (10 atoms, 32 k-points): from 8 s (bands at 149 k-points) to 16 s (bands at 320 k-points) on 16 vCPUs (Intel Xeon), summing to 50 s.", "BoltzTraP2, band interpolation and Boltzmann transport (10 atoms, 6 bands, 413 irreducible k-points): 5 s on 4 vCPUs (Intel Xeon).", "Together these used 16 vCPU-minutes."]}}